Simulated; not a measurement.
{"stack": "Al₀.₅Ga₀.₅N on GaN(0001)", "model": "The clean cell has 320 atoms and is 12.7 × 11.0 Å in the plane. It repeats 13 Å of GaN and 13 Å of Al₀.₅Ga₀.₅N, with no vacuum. The cell is a coherent (0001) superlattice of 13 Å of GaN and 13 Å of Al₀.₅Ga₀.₅N, with GaN's r²SCAN lattice constant in the plane (a = 3.184 Å). The Al₀.₅Ga₀.₅N is stretched by 1.3%. An alloy is ordered, so that each site's four neighbours have their sublattice's mean composition, and its band edges differ somewhat from a random one's. The stack has no carriers to screen its interfaces' polarisation charges, so each layer has a field, and there is no electron gas. It was built from the ideal lattices, and r²SCAN relaxed its atoms and its period.", "method": "Plane-wave PAW DFT, with waves that fade out about a cutoff of 510 eV and end at 561, the one k-point (¼, ¼, ¼) and 0.01 eV of Gaussian smearing. The meta-GGA r²SCAN and the screened hybrid HSE06 each relaxed all the atoms, at a fixed lattice. A layer's band edges are calculated apart, in the same functional on a k-mesh, and lined up by the potential at its inner atoms. They are the bulk material's, and lack a thin layer's confinement, though a monolayer's are those of the lone sheet. A crystal's have r²SCAN's shift from spin–orbit coupling, which nothing else has, and a glass's lie in the tails of its bands. The edges of GaN are its own crystal's, with the stack's lattice, over the whole zone and with r²SCAN's shift from spin–orbit coupling. The edges of Al₀.₅Ga₀.₅N are its own crystal's, with the stack's lattice, over the whole zone and with r²SCAN's shift from spin–orbit coupling.", "known_errors": "Against 7 measured valence offsets of heterojunctions, HSE06 was 0.12 eV off on average (23% of their size). That missed our marks, but beat predicting no change between like cases. G₀W₀'s edges aren't shown to be better than the hybrids'. It has no vertex terms or vibrations, its gap of Si is 1.41 eV, or 26% over the 1.12 measured at room temperature, and a start from r²SCAN made seven crystals' gaps 6 to 15% narrower.", "band_offsets": [{"at": "interface 1, the Ga face, (0001), of GaN under Al₀.₅Ga₀.₅N", "from": "GaN", "into": "Al₀.₅Ga₀.₅N", "barrier for holes, eV": {"HSE06": 0.36, "HISS": 0.4, "TASK": 0.37, "r²SCAN": 0.35}, "barrier for electrons, eV": {"HSE06": 0.58, "HISS": 0.61, "TASK": 0.69, "r²SCAN": 0.64}}, {"at": "interface 2, the N face, (000-1), of GaN against Al₀.₅Ga₀.₅N", "from": "GaN", "into": "Al₀.₅Ga₀.₅N", "barrier for holes, eV": {"HSE06": 0.34, "HISS": 0.39, "TASK": 0.36, "r²SCAN": 0.33}, "barrier for electrons, eV": {"HSE06": 0.59, "HISS": 0.62, "TASK": 0.71, "r²SCAN": 0.65}}], "layers": [{"material": "GaN", "heights_angstrom": [-0.3, 12.7], "bulk_gap_eV": {"HSE06": 3.21, "HISS": 4.06, "TASK": 3.11, "r²SCAN": 2.36}, "the edges' shifts by G₀W₀ from HSE06, in the bulk crystal, eV": {"valence": -0.8, "conduction": -0.1}, "HSE06's slope of an electron's energy along z, eV/nm, by a fit that is drawn towards zero where the sites scatter": -0.19}, {"material": "Al₀.₅Ga₀.₅N", "heights_angstrom": [12.7, 25.4], "bulk_gap_eV": {"HSE06": 4.15, "HISS": 5.06, "TASK": 4.17, "r²SCAN": 3.35}, "the edges' shifts by G₀W₀ from HSE06, in the bulk crystal, eV": {"valence": -0.87, "conduction": -0.02}, "HSE06's slope of an electron's energy along z, eV/nm, by a fit that is drawn towards zero where the sites scatter": 0.21}], "this_cell's_own_gap_at_its_k_point_eV": {"HSE06": 4.1, "HISS": 4.9, "TASK": 3.99, "r²SCAN": 3.27}, "structure_in_HSE06": {"lattice_angstrom": [[12.734, 0.0, 0.0], [0.0, 11.028, 0.0], [0.0, 0.0, 25.616]], "symbols": ["N", "N", "N", "N", "N", "N", "N", "N", "N", "N", "N", "N", "N", "N", "N", "N", "Ga", "Ga", "Ga", "Ga", "Ga", "Ga", "Ga", "Ga", "Ga", "Ga", "Ga", "Ga", "Ga", "Ga", "Ga", "Ga", "N", "N", "N", "N", "N", "N", "N", "N", "N", "N", "N", "N", "N", "N", "N", "N", "Ga", "Ga", "Ga", "Ga", "Ga", "Ga", "Ga", "Ga", "Ga", "Ga", "Ga", "Ga", "Ga", "Ga", "Ga", "Ga", "N", "N", "N", "N", "N", "N", "N", "N", "N", "N", "N", "N", "N", "N", "N", "N", "Ga", "Ga", "Ga", "Ga", "Ga", "Ga", "Ga", "Ga", "Ga", "Ga", "Ga", "Ga", "Ga", "Ga", "Ga", "Ga", "N", "N", "N", "N", "N", "N", "N", "N", "N", "N", "N", "N", "N", "N", "N", "N", "Ga", "Ga", "Ga", "Ga", "Ga", "Ga", "Ga", "Ga", "Ga", "Ga", "Ga", "Ga", "Ga", "Ga", "Ga", "Ga", "N", "N", "N", "N", "N", "N", "N", "N", "N", "N", "N", "N", "N", "N", "N", "N", "Ga", "Ga", "Ga", "Ga", "Ga", "Ga", "Ga", "Ga", "Ga", "Ga", "Ga", "Ga", "Ga", "Ga", "Ga", "Ga", "N", "N", "N", "N", "N", "N", "N", "N", "N", "N", "N", "N", "N", "N", "N", "N", "Al", "Al", "Al", "Al", "Al", "Al", "Al", "Al", "Ga", "Ga", "Ga", "Ga", "Ga", "Ga", "Ga", "Ga", "N", "N", "N", "N", "N", "N", "N", "N", "N", "N", "N", "N", "N", "N", "N", "N", "Al", "Al", "Al", "Al", "Al", "Al", "Al", "Al", "Ga", "Ga", "Ga", "Ga", "Ga", "Ga", "Ga", "Ga", "N", "N", "N", "N", "N", "N", "N", "N", "N", "N", "N", "N", "N", "N", "N", "N", "Al", "Al", "Al", "Al", "Al", "Al", "Al", "Al", "Ga", "Ga", "Ga", "Ga", "Ga", "Ga", "Ga", "Ga", "N", "N", "N", "N", "N", "N", "N", "N", "N", "N", "N", "N", "N", "N", "N", "N", "Al", "Al", "Al", "Al", "Al", "Al", "Al", "Al", "Ga", "Ga", "Ga", "Ga", "Ga", "Ga", "Ga", "Ga", "N", "N", "N", "N", "N", "N", "N", "N", "N", "N", "N", "N", "N", "N", "N", "N", "Al", "Al", "Al", "Al", "Al", "Al", "Al", "Al", "Ga", "Ga", "Ga", "Ga", "Ga", "Ga", "Ga", "Ga"], "positions_angstrom": [[3.18, 1.84, 0.68], [9.55, 1.84, 0.68], [6.36, 7.35, 0.68], [12.73, 7.35, 0.68], [1.59, 4.59, 0.68], [7.96, 4.59, 0.68], [4.77, 10.11, 0.68], [11.14, 10.11, 0.68], [0.0, 1.84, 0.73], [6.37, 1.84, 0.73], [3.18, 7.35, 0.73], [9.55, 7.35, 0.73], [-1.59, 4.6, 0.73], [4.78, 4.6, 0.73], [1.59, 10.11, 0.73], [7.96, 10.11, 0.73], [0.0, 3.68, 1.35], [6.37, 3.68, 1.35], [3.19, 9.19, 1.35], [9.55, 9.19, 1.35], [1.6, 0.92, 1.35], [7.96, 0.92, 1.35], [4.78, 6.44, 1.35], [11.15, 6.44, 1.35], [3.18, 3.67, 1.33], [9.54, 3.67, 1.33], [6.36, 9.19, 1.33], [12.73, 9.19, 1.33], [4.77, 0.92, 1.33], [11.14, 0.92, 1.33], [7.95, 6.43, 1.33], [14.32, 6.43, 1.33], [0.0, 3.68, 3.3], [6.37, 3.68, 3.3], [3.18, 9.19, 3.3], [9.55, 9.19, 3.3], [1.59, 0.92, 3.3], [7.96, 0.92, 3.3], [4.78, 6.43, 3.3], [11.14, 6.43, 3.3], [3.18, 3.68, 3.3], [9.55, 3.68, 3.3], [6.36, 9.19, 3.3], [12.73, 9.19, 3.3], [4.77, 0.92, 3.3], [11.14, 0.92, 3.29], [7.96, 6.43, 3.3], [14.32, 6.43, 3.3], [3.18, 1.84, 3.93], [9.55, 1.84, 3.93], [6.37, 7.35, 3.93], [12.73, 7.35, 3.93], [1.59, 4.6, 3.93], [7.96, 4.6, 3.93], [4.78, 10.11, 3.93], [11.14, 10.11, 3.93], [0.0, 1.84, 3.93], [6.37, 1.84, 3.93], [3.18, 7.35, 3.93], [9.55, 7.35, 3.93], [-1.59, 4.59, 3.93], [4.77, 4.59, 3.93], [1.59, 10.11, 3.93], [7.96, 10.11, 3.93], [3.18, 1.84, 5.89], [9.55, 1.84, 5.89], [6.37, 7.35, 5.89], [12.73, 7.35, 5.89], [1.59, 4.6, 5.89], [7.96, 4.6, 5.89], [4.77, 10.11, 5.89], [11.14, 10.11, 5.89], [0.0, 1.84, 5.89], [6.37, 1.84, 5.89], [3.18, 7.35, 5.89], [9.55, 7.35, 5.89], [-1.59, 4.6, 5.89], [4.77, 4.6, 5.89], [1.59, 10.11, 5.89], [7.96, 10.11, 5.89], [0.0, 3.68, 6.52], [6.37, 3.68, 6.52], [3.18, 9.19, 6.52], [9.55, 9.19, 6.52], [1.59, 0.92, 6.52], [7.96, 0.92, 6.52], [4.77, 6.43, 6.52], [11.14, 6.43, 6.52], [3.18, 3.68, 6.52], [9.55, 3.68, 6.52], [6.37, 9.19, 6.52], [12.73, 9.19, 6.52], [4.77, 0.92, 6.52], [11.14, 0.92, 6.52], [7.96, 6.43, 6.52], [14.33, 6.43, 6.52], [0.0, 3.68, 8.48], [6.37, 3.68, 8.48], [3.18, 9.19, 8.48], [9.55, 9.19, 8.48], [1.59, 0.92, 8.48], [7.96, 0.92, 8.48], [4.77, 6.43, 8.48], [11.14, 6.43, 8.48], [3.18, 3.68, 8.48], [9.55, 3.68, 8.48], [6.37, 9.19, 8.48], [12.73, 9.19, 8.48], [4.77, 0.92, 8.48], [11.14, 0.92, 8.48], [7.96, 6.43, 8.48], [14.32, 6.43, 8.48], [3.18, 1.84, 9.12], [9.55, 1.84, 9.12], [6.37, 7.35, 9.12], [12.73, 7.35, 9.12], [1.59, 4.6, 9.12], [7.96, 4.6, 9.12], [4.78, 10.11, 9.12], [11.14, 10.11, 9.12], [0.0, 1.84, 9.12], [6.36, 1.84, 9.12], [3.18, 7.35, 9.12], [9.55, 7.35, 9.12], [-1.59, 4.59, 9.12], [4.77, 4.59, 9.12], [1.59, 10.11, 9.12], [7.96, 10.11, 9.12], [3.18, 1.84, 11.07], [9.55, 1.84, 11.07], [6.37, 7.35, 11.07], [12.74, 7.35, 11.07], [1.59, 4.6, 11.07], [7.96, 4.6, 11.07], [4.78, 10.11, 11.07], [11.14, 10.11, 11.07], [0.0, 1.84, 11.08], [6.36, 1.84, 11.08], [3.18, 7.35, 11.08], [9.55, 7.35, 11.08], [-1.6, 4.59, 11.08], [4.77, 4.59, 11.08], [1.59, 10.11, 11.08], [7.96, 10.11, 11.08], [0.0, 3.68, 11.71], [6.37, 3.68, 11.71], [3.18, 9.19, 11.71], [9.55, 9.19, 11.71], [1.59, 0.92, 11.71], [7.96, 0.92, 11.71], [4.78, 6.43, 11.71], [11.14, 6.43, 11.71], [3.18, 3.67, 11.72], [9.55, 3.67, 11.72], [6.36, 9.19, 11.72], [12.73, 9.19, 11.72], [4.77, 0.92, 11.72], [11.14, 0.92, 11.72], [7.96, 6.43, 11.72], [14.32, 6.43, 11.72], [0.03, 3.69, 13.66], [6.4, 3.69, 13.66], [3.21, 9.21, 13.66], [9.58, 9.21, 13.66], [1.62, 0.94, 13.66], [7.99, 0.94, 13.66], [4.8, 6.45, 13.66], [11.17, 6.45, 13.66], [3.15, 3.66, 13.68], [9.52, 3.66, 13.68], [6.34, 9.17, 13.68], [12.7, 9.17, 13.68], [4.74, 0.9, 13.68], [11.11, 0.9, 13.68], [7.93, 6.42, 13.68], [14.29, 6.42, 13.68], [3.18, 1.84, 14.27], [9.55, 1.84, 14.27], [6.36, 7.35, 14.27], [12.73, 7.35, 14.27], [1.59, 4.59, 14.27], [7.96, 4.59, 14.27], [4.77, 10.11, 14.27], [11.14, 10.11, 14.27], [0.0, 1.84, 14.28], [6.37, 1.84, 14.28], [3.18, 7.35, 14.28], [9.55, 7.35, 14.28], [-1.59, 4.6, 14.28], [4.78, 4.6, 14.28], [1.59, 10.11, 14.28], [7.96, 10.11, 14.28], [3.15, 1.82, 16.16], [9.52, 1.82, 16.16], [6.33, 7.33, 16.16], [12.7, 7.33, 16.16], [1.56, 4.58, 16.16], [7.93, 4.58, 16.16], [4.74, 10.09, 16.16], [11.11, 10.09, 16.16], [0.03, 1.85, 16.24], [6.39, 1.85, 16.24], [3.21, 7.37, 16.24], [9.58, 7.37, 16.24], [-1.56, 4.61, 16.24], [4.8, 4.61, 16.24], [1.62, 10.13, 16.24], [7.99, 10.13, 16.24], [0.0, 3.68, 16.8], [6.37, 3.68, 16.8], [3.19, 9.19, 16.8], [9.55, 9.19, 16.8], [1.6, 0.92, 16.8], [7.96, 0.92, 16.8], [4.78, 6.44, 16.8], [11.15, 6.44, 16.8], [3.17, 3.67, 16.81], [9.54, 3.67, 16.81], [6.36, 9.19, 16.81], [12.72, 9.19, 16.8], [4.77, 0.91, 16.81], [11.13, 0.91, 16.81], [7.95, 6.43, 16.81], [14.32, 6.43, 16.8], [0.03, 3.7, 18.7], [6.4, 3.7, 18.7], [3.22, 9.21, 18.7], [9.58, 9.21, 18.7], [1.62, 0.94, 18.7], [7.99, 0.94, 18.7], [4.81, 6.45, 18.7], [11.18, 6.45, 18.7], [3.15, 3.66, 18.76], [9.52, 3.66, 18.76], [6.33, 9.17, 18.76], [12.7, 9.17, 18.76], [4.74, 0.9, 18.76], [11.11, 0.9, 18.76], [7.93, 6.42, 18.76], [14.29, 6.42, 18.76], [3.18, 1.83, 19.33], [9.54, 1.84, 19.33], [6.36, 7.35, 19.33], [12.73, 7.35, 19.33], [1.59, 4.59, 19.33], [7.95, 4.59, 19.33], [4.77, 10.11, 19.33], [11.14, 10.11, 19.33], [0.01, 1.84, 19.33], [6.37, 1.84, 19.33], [3.19, 7.36, 19.33], [9.56, 7.36, 19.33], [-1.58, 4.6, 19.33], [4.78, 4.6, 19.33], [1.6, 10.11, 19.33], [7.97, 10.11, 19.33], [3.15, 1.82, 21.23], [9.52, 1.82, 21.23], [6.33, 7.33, 21.23], [12.7, 7.33, 21.23], [1.56, 4.58, 21.23], [7.92, 4.58, 21.23], [4.74, 10.09, 21.23], [11.11, 10.09, 21.23], [0.03, 1.86, 21.3], [6.4, 1.86, 21.3], [3.21, 7.37, 21.3], [9.58, 7.37, 21.3], [-1.56, 4.61, 21.3], [4.81, 4.61, 21.3], [1.62, 10.13, 21.3], [7.99, 10.13, 21.3], [0.0, 3.68, 21.86], [6.37, 3.68, 21.87], [3.19, 9.19, 21.86], [9.56, 9.19, 21.87], [1.6, 0.92, 21.86], [7.96, 0.92, 21.86], [4.78, 6.44, 21.86], [11.15, 6.44, 21.86], [3.17, 3.67, 21.86], [9.54, 3.67, 21.86], [6.36, 9.18, 21.86], [12.72, 9.18, 21.86], [4.76, 0.91, 21.86], [11.13, 0.91, 21.86], [7.95, 6.43, 21.86], [14.32, 6.43, 21.86], [0.03, 3.7, 23.76], [6.4, 3.7, 23.76], [3.22, 9.21, 23.76], [9.59, 9.21, 23.76], [1.63, 0.94, 23.76], [7.99, 0.94, 23.76], [4.81, 6.45, 23.76], [11.18, 6.45, 23.76], [3.15, 3.66, 23.82], [9.52, 3.66, 23.82], [6.33, 9.17, 23.82], [12.7, 9.17, 23.82], [4.74, 0.9, 23.82], [11.11, 0.9, 23.82], [7.92, 6.41, 23.82], [14.29, 6.41, 23.82], [3.18, 1.84, 24.4], [9.55, 1.84, 24.4], [6.36, 7.35, 24.4], [12.73, 7.35, 24.4], [1.59, 4.59, 24.4], [7.95, 4.59, 24.4], [4.77, 10.11, 24.4], [11.14, 10.11, 24.4], [0.0, 1.84, 24.39], [6.37, 1.84, 24.39], [3.19, 7.36, 24.39], [9.56, 7.36, 24.39], [-1.59, 4.6, 24.39], [4.78, 4.6, 24.39], [1.6, 10.11, 24.39], [7.96, 10.11, 24.39]]}, "run_times": ["r²SCAN relaxation (320 atoms): 85 s on 16 vCPUs (AMD EPYC).", "r²SCAN single point with a search for lower states in the DFT code (320 atoms): 108 s on 32 vCPUs (AMD EPYC).", "HSE06 relaxation (320 atoms): 271 s on 32 vCPUs (AMD EPYC).", "HSE06 single point with a search for lower states in the DFT code (320 atoms): 49 s on one H200.", "HISS single point with a search for lower states in the DFT code (320 atoms): 75 s on one H200.", "TASK single point with a search for lower states in the DFT code (320 atoms): 121 s on 32 vCPUs (AMD EPYC)."]}